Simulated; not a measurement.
{"material": "amorphous SiO₂/largely crystalline HfO₂ with an oxide layer of 75% Sn and 25% Nd", "family": "dipole layers between amorphous silica and largely crystalline hafnia", "design": {"dopant": "Sn", "codopant": "Nd", "share": 25}, "added_cations_1e14_per_cm2": {"Nd": 1.81, "Sn": 5.44}, "method": "Learned potentials made this structure. NEP89 quenched the two films, and PET-MAD relaxed them, and then, with every mass set to 25 u, melted the middle of the stack at 5000 K, held it at 3200 K for 4.5 ps, cooled it to 1400 K in 9 ps and then to 100 K, and relaxed it. r²SCAN in our DFT code at 500 eV (PAW, Γ point, dipole correction) then relaxed it for up to 12 steps, towards 0.12 eV/Å. Atoms tagged 0 stayed where the potentials put them, and those tagged 2 moved as one body. The undoped stacks' and crystalline oxides' values were calculated beforehand in our DFT code, with the same PAW files. A threshold shift is the vacuum step of a blank, which is the same stack with a layer of HfO₂, less this stack's. The learned potential is poor for open 4f shells, so it melted La in place of Nd, and only the DFT relaxation tells the two apart. There Nd is trivalent, with its 4f electrons held in the core, so their levels are left out of the gap.", "check_against_measurements": "This method missed its check: for six elements, differences between mean shifts were 0.32 V off, where 0.25 was allowed and predicting no change gives 0.44. That supports a large change's direction, and not its size. The other quantities are unchecked. No measured shift was compared for Nd. No measured shift was compared for Sn.", "limits": "There is no silicon channel, gate metal or fixed charge, and the layer was put at the interface by hand. The potentials have no explicit long-range electrostatics. PET-MAD's energies favour large dipoles more than r²SCAN's do, so it probably exaggerates differences between layers. The slab's free faces can set its gap. The melt's height is fixed by an assumed volume for each oxide, which the added thickness mostly repeats.", "note": "This is one small glass. Its step scatters from glass to glass by 0.6 to 1.2 V, depending on the layer, so only the mean of many is a prediction. A state's shares are as our DFT code divides it among the atoms, and another division would give other shares.", "caution": "Some of these results are doubtful; see the notes after them.", "zero_of_the_shifts": "The blank only adds HfO₂ to HfO₂, which should shift nothing, yet its vacuum step lies 0.26 ± 0.05 V from that of the stack with no layer, for an unknown cause. So the zero of these shifts is unsure by about that much, and those from the blank were mostly more negative than the measured ones. This layer's mean shift is negative from the blank and positive from the stack with no layer, so the calculation doesn't show which way it moves a threshold.", "threshold_shift_of_all_cells_V": {"mean": -0.174, "standard_error": 0.07, "cells": 122, "mean_from_the_stack_with_no_layer": 0.072}, "r2SCAN": {"vacuum_step_hafnia_less_silica_eV": -1.042, "slab_gap_eV": 2.664, "highest_filled_state_shares": {"O": 0.95, "Si": 0.0, "Hf": 0.05, "Sn": 0.0, "Nd": 0.0}, "lowest_empty_state_shares": {"O": 0.56, "Si": 0.04, "Hf": 0.02, "Sn": 0.36, "Nd": 0.02}, "threshold_shift_V": -0.309, "largest_force_left_eV_per_angstrom": 0.097, "dopants": {"Nd": {"effective_coordination_number": 4.31, "oxygen_bond_angstrom": 2.372, "share_of_its_oxygens_on_Si": 0.64, "share_of_its_oxygens_on_Hf": 0.18}, "Sn": {"effective_coordination_number": 4.94, "oxygen_bond_angstrom": 2.022, "share_of_its_oxygens_on_Si": 0.38, "share_of_its_oxygens_on_Hf": 0.58}}, "Si_O_Si_bridges": 40, "oxygens_on_one_Si": 17, "O_O_bonds": 0}, "structure_from_the_learned_potentials": {"cell_angstrom": [10.5, 10.5, 29.0], "elements": "O O O O Si O O Si O Si O Si O O O O O Si Si O O Si Si Si O Si O O O Si O O O Si Si O O O Si O Si O O Si O Si O O Si O O O O O Si O O O O O O Si O Si Si O O O Si O O Si O O Hf O O O O O Hf O Hf Hf O O O Hf Hf O Hf Hf O O Hf Hf O O O O O O O O O Hf O O Hf Hf O O O O O O O Hf O O O Hf Hf Hf O Hf Hf O O O Hf O O O Hf O O O Hf O Hf O Hf O O Sn Sn O O O Sn O Nd O O Sn O O O O O O Nd Sn O O Sn", "tags": "11101010110011101010101001111111010100000111000000000001100111001111000111221212221211212222211111112212122121221211212111211122221221122111212211111111111111111111111", "positions_angstrom": [[5.891, 0.021, 14.5], [7.768, 8.244, 9.711], [0.62, 1.938, 9.722], [5.884, 2.443, 5.447], [2.946, 5.078, 12.569], [0.564, 1.267, 5.362], [7.758, 9.097, 12.368], [8.22, 1.629, 8.248], [8.667, 5.836, 9.104], [4.925, 7.272, 11.947], [4.979, 0.571, 7.213], [3.121, 4.092, 7.63], [8.614, 10.114, 14.807], [0.661, 9.589, 9.769], [1.001, 7.026, 9.901], [8.508, 2.124, 5.208], [4.627, 8.865, 12.098], [9.2, 8.319, 5.825], [1.477, 8.35, 9.024], [8.0, 7.351, 5.219], [5.676, 0.761, 9.907], [5.835, 0.018, 8.466], [4.828, 5.701, 14.662], [1.862, 1.843, 8.725], [3.276, 1.653, 5.579], [4.403, 7.901, 8.97], [8.512, 2.133, 9.744], [3.449, 4.659, 9.137], [0.289, 8.818, 12.322], [5.875, 1.099, 15.811], [6.599, 6.841, 11.838], [3.029, 8.66, 9.366], [7.012, 6.582, 7.496], [7.755, 7.874, 11.296], [3.934, 6.487, 6.117], [0.529, 1.182, 15.808], [9.583, 1.3, 7.444], [5.411, 6.386, 5.423], [4.66, 1.943, 6.397], [0.157, 7.94, 5.175], [6.974, 6.236, 5.894], [8.932, 6.756, 11.455], [3.18, 2.046, 9.664], [9.874, 2.11, 10.726], [1.915, 0.639, 7.633], [9.534, 1.0, 5.841], [1.792, 3.168, 7.762], [2.84, 7.321, 5.258], [8.152, 7.243, 8.456], [7.395, 0.229, 8.059], [2.162, 9.77, 5.372], [4.149, 7.168, 7.559], [7.429, 4.682, 5.576], [3.195, 5.057, 6.342], [1.643, 8.293, 5.755], [7.119, 1.712, 12.0], [4.974, 7.066, 10.192], [9.048, 9.944, 5.574], [7.467, 2.858, 7.489], [4.111, 6.078, 16.047], [5.339, 3.248, 10.638], [5.66, 1.7, 11.219], [4.41, 3.12, 7.486], [1.981, 0.748, 5.988], [3.73, 3.477, 10.228], [9.949, 0.708, 11.588], [5.521, 8.99, 8.578], [2.893, 3.843, 11.548], [7.337, 3.072, 5.881], [9.196, 7.953, 7.428], [1.437, 8.235, 7.352], [0.656, 10.067, 11.352], [1.366, 5.508, 12.865], [9.427, 4.117, 15.476], [2.194, 0.397, 23.397], [0.441, 6.796, 23.821], [3.816, 4.69, 13.848], [2.197, 9.644, 21.812], [1.727, 0.747, 19.721], [5.694, 9.651, 21.809], [9.193, 0.398, 23.395], [5.694, 7.124, 22.01], [0.297, 7.554, 17.749], [5.694, 0.401, 23.393], [9.062, 3.323, 17.869], [2.119, 2.035, 17.554], [5.694, 1.874, 22.003], [8.986, 9.727, 19.74], [7.445, 8.238, 22.293], [7.444, 4.356, 23.766], [5.693, 5.65, 23.398], [0.445, 2.984, 22.295], [3.945, 4.355, 23.769], [0.301, 3.215, 20.177], [7.507, 4.132, 16.151], [0.524, 3.013, 16.692], [7.771, 6.154, 16.66], [3.778, 10.125, 18.156], [9.278, 0.64, 18.12], [2.171, 7.372, 18.516], [0.444, 4.354, 23.766], [9.194, 7.119, 22.0], [9.69, 6.142, 18.787], [7.447, 6.798, 23.82], [7.524, 8.357, 20.174], [7.445, 2.988, 22.292], [2.194, 7.116, 22.006], [8.946, 8.587, 18.08], [3.943, 8.236, 22.296], [9.196, 4.412, 19.672], [7.444, 9.606, 23.768], [0.442, 9.603, 23.763], [7.298, 5.492, 19.655], [2.194, 1.867, 22.005], [1.152, 9.556, 17.491], [4.025, 8.644, 20.208], [3.942, 6.796, 23.825], [7.594, 7.067, 18.472], [9.195, 1.87, 22.005], [9.745, 6.545, 13.749], [4.045, 2.968, 20.117], [2.14, 2.641, 19.488], [3.943, 2.987, 22.294], [2.735, 0.377, 16.56], [7.559, 3.03, 20.116], [2.236, 9.373, 19.53], [2.193, 5.647, 23.398], [5.693, 4.402, 21.811], [3.943, 1.547, 23.821], [3.945, 9.605, 23.77], [3.628, 10.271, 13.014], [7.443, 1.548, 23.818], [9.191, 9.647, 21.81], [4.336, 1.48, 15.985], [5.513, 9.571, 19.176], [9.195, 4.396, 21.808], [0.444, 1.545, 23.824], [1.616, 4.301, 18.148], [5.645, 4.232, 19.611], [0.318, 8.656, 20.014], [9.194, 5.65, 23.392], [7.172, 0.323, 19.706], [0.445, 8.233, 22.292], [2.196, 4.396, 21.813], [9.683, 3.5, 11.477], [7.521, 0.366, 13.382], [9.917, 10.172, 16.409], [4.424, 5.412, 18.766], [9.955, 8.235, 15.902], [6.265, 4.943, 14.846], [0.398, 5.359, 14.772], [6.413, 0.522, 17.269], [7.844, 4.631, 10.67], [4.575, 1.36, 12.322], [1.17, 6.312, 16.363], [0.342, 6.945, 11.816], [2.845, 9.999, 14.784], [1.524, 3.835, 15.255], [6.026, 8.164, 17.976], [5.145, 6.998, 13.733], [7.032, 2.205, 15.391], [3.488, 6.433, 11.935], [7.978, 7.631, 14.752], [7.593, 1.808, 18.404], [2.077, 0.109, 11.852], [6.391, 3.411, 17.806], [2.89, 5.765, 17.559]]}, "structure_after_r2SCAN": {"cell_angstrom": [10.5, 10.5, 29.0], "elements": "O O O O Si O O Si O Si O Si O O O O O Si Si O O Si Si Si O Si O O O Si O O O Si Si O O O Si O Si O O Si O Si O O Si O O O O O Si O O O O O O Si O Si Si O O O Si O O Si O O Hf O O O O O Hf O Hf Hf O O O Hf Hf O Hf Hf O O Hf Hf O O O O O O O O O Hf O O Hf Hf O O O O O O O Hf O O O Hf Hf Hf O Hf Hf O O O Hf O O O Hf O O O Hf O Hf O Hf O O Sn Sn O O O Sn O Nd O O Sn O O O O O O Nd Sn O O Sn", "tags": "11101010110011101010101001111111010100000111000000000001100111001111000111221212221211212222211111112212122121221211212111211122221221122111212211111111111111111111111", "positions_angstrom": [[5.749, -0.3, 14.255], [7.726, 8.275, 9.65], [0.64, 1.95, 9.737], [5.884, 2.443, 5.447], [2.927, 4.921, 12.465], [0.564, 1.267, 5.362], [7.687, 9.037, 12.296], [8.22, 1.629, 8.248], [8.664, 5.822, 9.068], [4.978, 7.094, 11.862], [4.979, 0.571, 7.213], [3.121, 4.092, 7.63], [8.456, 9.773, 14.727], [0.656, 9.55, 9.765], [1.021, 6.985, 9.858], [8.508, 2.124, 5.208], [4.616, 8.665, 12.061], [9.2, 8.319, 5.825], [1.488, 8.328, 9.015], [8.0, 7.351, 5.219], [5.688, 0.755, 9.898], [5.835, 0.018, 8.466], [4.829, 5.427, 14.532], [1.862, 1.843, 8.725], [3.276, 1.653, 5.579], [4.415, 7.889, 8.963], [8.535, 2.155, 9.739], [3.462, 4.625, 9.147], [0.288, 8.761, 12.311], [5.768, 0.75, 15.567], [6.669, 6.714, 11.764], [3.037, 8.615, 9.394], [7.012, 6.582, 7.496], [7.737, 7.856, 11.208], [3.934, 6.487, 6.117], [0.358, 0.834, 15.481], [9.583, 1.3, 7.444], [5.411, 6.386, 5.423], [4.66, 1.943, 6.397], [0.157, 7.94, 5.175], [6.974, 6.236, 5.894], [8.962, 6.806, 11.3], [3.223, 1.982, 9.601], [9.89, 2.09, 10.739], [1.915, 0.639, 7.633], [9.534, 1.0, 5.841], [1.792, 3.168, 7.762], [2.84, 7.321, 5.258], [8.152, 7.243, 8.456], [7.395, 0.229, 8.059], [2.162, 9.77, 5.372], [4.149, 7.168, 7.559], [7.429, 4.682, 5.576], [3.195, 5.057, 6.342], [1.643, 8.293, 5.755], [7.156, 1.642, 11.962], [5.053, 7.011, 10.12], [9.048, 9.944, 5.574], [7.467, 2.858, 7.489], [4.207, 5.812, 15.957], [5.355, 3.223, 10.646], [5.686, 1.67, 11.22], [4.41, 3.12, 7.486], [1.981, 0.748, 5.988], [3.749, 3.404, 10.194], [9.985, 0.678, 11.58], [5.502, 8.997, 8.569], [2.83, 3.664, 11.487], [7.337, 3.072, 5.881], [9.196, 7.953, 7.428], [1.437, 8.235, 7.352], [0.681, 10.024, 11.352], [1.397, 5.48, 12.733], [9.334, 3.742, 15.158], [2.113, -0.117, 23.07], [0.361, 6.282, 23.494], [3.694, 4.52, 13.792], [2.117, 9.13, 21.485], [1.718, 0.3, 19.371], [5.614, 9.137, 21.482], [9.112, -0.116, 23.068], [5.614, 6.61, 21.683], [0.22, 7.116, 17.455], [5.613, -0.113, 23.066], [8.976, 2.893, 17.528], [2.001, 1.621, 17.23], [5.613, 1.36, 21.676], [8.906, 9.264, 19.436], [7.364, 7.724, 21.966], [7.364, 3.841, 23.439], [5.613, 5.136, 23.071], [0.365, 2.469, 21.968], [3.865, 3.841, 23.442], [0.212, 2.73, 19.839], [7.454, 3.786, 15.88], [0.45, 2.632, 16.344], [7.694, 5.795, 16.3], [3.788, 9.686, 17.937], [9.24, 0.201, 17.885], [2.088, 6.949, 18.239], [0.363, 3.839, 23.439], [9.114, 6.605, 21.673], [9.621, 5.67, 18.446], [7.366, 6.284, 23.493], [7.428, 7.889, 19.86], [7.364, 2.474, 21.965], [2.113, 6.602, 21.68], [8.864, 8.132, 17.78], [3.862, 7.722, 21.97], [9.123, 3.955, 19.356], [7.364, 9.092, 23.441], [0.362, 9.089, 23.436], [7.23, 5.018, 19.312], [2.114, 1.352, 21.678], [1.124, 9.144, 17.206], [3.945, 8.103, 19.907], [3.861, 6.282, 23.498], [7.504, 6.62, 18.153], [9.115, 1.355, 21.678], [9.621, 6.207, 13.517], [3.985, 2.476, 19.785], [2.066, 2.212, 19.171], [3.863, 2.473, 21.967], [2.724, -0.052, 16.402], [7.493, 2.557, 19.796], [2.176, 8.909, 19.259], [2.113, 5.133, 23.071], [5.613, 3.888, 21.484], [3.863, 1.032, 23.494], [3.865, 9.091, 23.443], [3.705, 10.122, 12.961], [7.362, 1.034, 23.491], [9.111, 9.133, 21.483], [4.255, 1.175, 15.79], [5.468, 9.064, 18.991], [9.114, 3.882, 21.482], [0.363, 1.031, 23.497], [1.594, 3.885, 17.836], [5.566, 3.757, 19.306], [0.237, 8.195, 19.682], [9.113, 5.135, 23.065], [7.109, -0.129, 19.409], [0.364, 7.719, 21.965], [2.116, 3.881, 21.486], [9.697, 3.475, 11.512], [7.473, 0.299, 13.374], [9.902, 9.776, 16.16], [4.34, 4.981, 18.558], [9.928, 7.854, 15.618], [6.17, 4.507, 14.58], [0.295, 4.996, 14.478], [6.4, 0.145, 16.946], [7.91, 4.625, 10.673], [4.601, 1.284, 12.301], [1.13, 5.894, 16.069], [0.343, 6.907, 11.74], [2.812, 9.631, 14.621], [1.392, 3.421, 14.856], [5.952, 7.73, 17.697], [5.224, 6.739, 13.649], [6.977, 1.784, 15.0], [3.618, 6.173, 11.787], [7.919, 7.402, 14.474], [7.548, 1.361, 18.107], [2.123, 0.018, 11.821], [6.326, 2.97, 17.471], [2.852, 5.369, 17.309]]}, "notes_on_the_results": {"known_limit": "Where our DFT code holds a lanthanide's 4f shell in the core, it uses pslibrary's PAW files with an added f projector. That projector was set by agreement with VASP, so a repeat in VASP isn't wholly independent. "}, "run_times": ["melt and quench of 2 cells with the learned potential PET-MAD, 64 runs (167 atoms): 2,183 to 5,127 s each on 4 vCPUs (AMD EPYC, Intel Xeon).", "r²SCAN relaxation in our DFT code, 128 runs (167 atoms): 126 to 1,354 s each on 16 vCPUs (AMD EPYC, Intel Xeon).", "HSE06 single point in our DFT code, 3 runs (167 atoms): 932 to 1,155 s each on 16 vCPUs (Intel Xeon)."]}